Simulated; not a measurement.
{"formula": "PrFe4B4", "space_group": "P4_2/n", "property": "orbital make-up of the electronic states", "method": {"name": "r²SCAN, with Löwdin's projections of the states", "program": "our DFT code", "known_error": "In our tests on 61 crystals, our DFT code and VASP agreed within 0.05 eV on a centre and 1 point on a share nine times in ten, but another choice of orbitals often changes a share by 10 to 60% of itself, and typically moves a centre by 0.1 eV, or by 0.3 for an early metal's d and 0.7 for a metal's p."}, "notes": ["Our DFT code projects the states on free atoms' orbitals, made orthogonal by Löwdin's method, and our own script averages over energy, so counts and shares are approximate.", "A shell's centre is the mean energy of the middle 80% of its filled states, over all its element's atoms, and its marks are the means around their 10% and 90% points. Its count includes its share of the bonds, so a formally empty shell has one too.", "Energies are from the Fermi level, and states are counted down to −12 eV, or −17 for Pr 5d and B 2p. A shell may have gaps between its marks, so its centre is a mean and needn't be a level. Weight in a distant band can pull a mark far out, and the centre too.", "Densities of states are of both spins, and are converged to about 5%, except beside narrow peaks and in dips. Those at the Fermi level are averaged over about 0.1 eV, so beside a steep edge they take in its tail.", "The rest of the states lies in shells that aren't named, such as most elements' outer s, or in no orbital, as between the atoms. Most metals' empty p shells aren't projected on, so their neighbours' counts and shares take in part of that weight.", "The d shell of Pr is wide enough to take in part of the neighbours' states, so its weight in the filled states and at the Fermi level can be too high.", "The remaining notes are on the crystal's structure and ground state.", "Pr is calculated as trivalent, with its 4f electrons held in the core, so their moment and levels are left out. Its PAW file is pslibrary's, regenerated with an added f projector that was set by agreement with VASP.", "r²SCAN puts the magnetic metals Cr, Fe and Co too low in energy beside many of their compounds, so one that has been made can seem unstable, most of all where that element is among its competing phases.", "r²SCAN can give a metal moments that are too large, or that the real one lacks, and can choose the wrong order."], "values": {"filled_shells": {"Pr 5d": {"electrons_per_atom": 2.2, "centre_eV": -3.53, "lower_mark_eV": -8.8, "upper_mark_eV": -0.9}, "Fe 3d": {"electrons_per_atom": 6.7, "centre_eV": -2.78, "lower_mark_eV": -5.2, "upper_mark_eV": -0.9}, "B 2p": {"electrons_per_atom": 2.6, "centre_eV": -4.09, "lower_mark_eV": -7.6, "upper_mark_eV": -1.6}}, "states_at_the_fermi_level_per_eV_per_atom": 0.43, "mean_states_per_eV_per_atom_in_ranges_from_the_fermi_level": {"−1.5 to 0 eV": 0.59, "−0.3 to 0 eV": 0.29, "0 to 0.3 eV": 0.68, "0 to 1.5 eV": 0.63}, "shares_at_the_fermi_level_percent": {"Fe 3d": 78, "Pr 5d": 9, "B 2p": 9, "the rest": 4}, "states_at_the_fermi_level_per_eV_per_atom_of_its_element": {"Pr 5d": 0.35, "Fe 3d": 0.75, "B 2p": 0.086}}, "structure": {"origin_choice": 2, "cell": {"a": 7.146, "c": 3.865}, "sites": [["Pr", "2a", 0.25, 0.25, 0.25], ["Fe", "8g", 0.1153, 0.6338, 0.1356], ["B", "8g", 0.0504, 0.9174, 0.1393]], "relaxed_in": "r²SCAN", "starting_structure": "a calculated one from the Materials Project"}, "ground_state": {"method": "r²SCAN", "program": "our DFT code", "energy_above_hull_meV_per_atom": 53, "magnetic_order_without_4f_moments": "antiferromagnetic"}, "notes_on_the_results": {"notes": ["Within 1.5 eV of the Fermi level the density of states, per eV and atom and averaged over about 0.1 eV, is highest (0.87) at −1.40 eV. Within 1.5 eV of the Fermi level it is lowest (0.20) at −0.35 eV."]}, "run_times": {"this_property": ["Our DFT code, r²SCAN single point with density of states (36 atoms, 6×6×6 k-mesh, 11×11×11 k-mesh for the density of states, spin-polarised): 8.8 min on 16 vCPUs (AMD EPYC)."]}}